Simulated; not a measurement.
{"formula": "NbVO4", "space_group": "C222_1", "property": "effective masses", "method": {"name": "r²SCAN+U without spin–orbit coupling or phonons, as the bare bands' conductivity masses, averaged over each edge's carriers at 300 K", "program": "The DFT code and BoltzTraP2 26.3.1", "known_error": "We have no test on magnets, whose masses depend strongly on the functional and the U."}, "notes": ["A carrier's mass is the harmonic mean over directions.", "The distance to the next band is the least at one k-point, among the states within 0.1 eV of the edge.", "A density-of-states mass is that of one band with both spins which would hold as many carriers.", "The moments are held in their order, which a real crystal may have lost at 300 K. Another order, even of nearly the same energy, can halve or double a heavy mass.", "These masses can depend strongly on the U, and with the same U two codes differed by a quarter in one of our tests. Real carriers in such a crystal may hop as small polarons, which are left out.", "The remaining notes are on the crystal's structure and ground state.", "In our tests on oxides, the gap in r²SCAN with a U missed measured ones by 0.5 eV on average, and was about as often too wide as too narrow.", "r²SCAN+U can choose the wrong magnetic order, or give one to a crystal that really has none."], "caution": "Some of these results are doubtful; see the notes after them.", "values": {"electron_mass_mₑ": 0.81, "electron_masses_by_direction_mₑ": {"along b": 0.53, "along a": 0.56, "along c": 34}, "electron_density_of_states_mass_mₑ": 1.5, "effective_density_of_conduction_states_at_300_K_per_cm3": 4.4e+19, "conduction_bottom_at": "Γ", "distance_to_the_next_conduction_band_of_its_spin_eV": 0.0, "distance_to_the_conduction_bottom_of_the_other_spin_eV": 0.05, "hole_mass_mₑ": 1.3, "hole_masses_by_direction_mₑ": {"along b": 0.87, "along a": 0.99, "along c": 6.9}, "hole_density_of_states_mass_mₑ": 1.0, "effective_density_of_valence_states_at_300_K_per_cm3": 2.7e+19, "valence_top_at": "Γ", "distance_to_the_next_valence_band_of_its_spin_eV": 0.0, "distance_to_the_valence_top_of_the_other_spin_eV": 2.45}, "structure": {"cell": {"a": 5.502, "b": 5.526, "c": 9.658}, "sites": [["Nb", "4b", 0, 0.2287, 0.25], ["V", "4a", 0.7386, 0, 0], ["O", "8c", 0.0021, 0.2448, 0.0441], ["O", "8c", 0.2456, 0.5036, 0.7847]], "relaxed_in": "r²SCAN+U (U = 1 eV on V)", "starting_structure": "a calculated one from the Materials Project"}, "ground_state": {"method": "r²SCAN+U", "program": "dft", "energy_above_hull_meV_per_atom": 62, "magnetic_order": "ferromagnetic"}, "notes_on_the_results": {"notes": ["The gap of these bands, 0.12 eV, is well under HSE06's, 1.11, but HSE06 can overstate the gaps of such compounds, so either may be the nearer.", "The real crystal may be a metal, without these band edges.", "The remaining notes are on the crystal's structure and ground state.", "The crystal lies 62 meV per atom above another structure of this formula, one from OQMD in space group C2/m."]}, "run_times": {"this_property": ["r²SCAN+U single point with band energies, 6 runs (12 atoms, 256 k-points, spin-polarised): from 18 s (bands at 57 k-points) to 40 s (bands at 320 k-points) on 16 vCPUs (AMD EPYC), summing to 2.6 min.", "BoltzTraP2, band interpolation and Boltzmann transport (12 atoms, 8 bands, 375 irreducible k-points): 26 s on 4 vCPUs (AMD EPYC).", "Together these used 44 vCPU-minutes."]}}